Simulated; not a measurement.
{"formula": "Zn2SnGeP4", "space_group": "I-4", "property": "Seebeck coefficient against doping and temperature", "of": {"carriers": "holes"}, "method": {"name": "Boltzmann equation at a constant relaxation time, on r²SCAN's bands with spin–orbit coupling", "program": "The DFT code and BoltzTraP2 26.3.1"}, "notes": ["BoltzTraP2 interpolated the bands from 533 k-points that symmetry leaves distinct, and misses further points near the edges by about 1 meV.", "Each mass is that of one parabolic band with as many holes and the same conductivity or Seebeck coefficient.", "The values without an axis are for grains of all orientations side by side.", "While one sign of carrier conducts, the coefficient depends on how the relaxation time changes with energy, and not on its length. The second set of values has scattering in proportion to the density of states, which in doped crystals missed measurements by more, nearly always falling short, and sometimes had the wrong sign.", "The highest power factor is sought among the dopings of 10¹⁷ to 10²¹ per cm³ that give the coefficient the carriers' own sign, and leave the Fermi level within 0.5 eV of the gap.", "Doping only moves the Fermi level in the static crystal's bands, which is crude at 10²¹ per cm³. Phonon drag and polarons are left out, and whether the crystal can be so doped or so heated isn't calculated.", "The remaining notes are on the crystal's structure and ground state.", "The gap in r²SCAN is typically 20 to 30% too narrow, by our tests."], "caution": "Some of these results are doubtful; see the notes after them.", "values": {"net_doping_per_cm3": [1e+18, 1e+19, 1e+20, 1e+21], "seebeck_coefficient_microvolt_per_K": {"300 K": [521, 327, 157, 42], "600 K": [628, 430, 240, 83], "900 K": [682, 485, 290, 118]}, "seebeck_coefficient_with_scattering_by_density_of_states_microvolt_per_K": {"300 K": [430, 242, 103, 23], "600 K": [554, 358, 180, 48], "900 K": [616, 420, 230, 72]}, "seebeck_coefficient_by_axis_microvolt_per_K": {"a": {"300 K": [520, 327, 157, 42], "600 K": [628, 430, 240, 83], "900 K": [682, 485, 290, 118]}, "c": {"300 K": [522, 328, 157, 43], "600 K": [627, 430, 239, 83], "900 K": [682, 485, 290, 118]}}, "conductivity_over_relaxation_time_1e18_per_ohm_m_s": {"300 K": [0.058, 0.58, 5.8, 58], "600 K": [0.059, 0.59, 5.9, 56], "900 K": [0.058, 0.58, 5.7, 55]}, "conductivity_over_relaxation_time_by_axis_1e18_per_ohm_m_s": {"a": {"300 K": [0.058, 0.58, 5.8, 58], "600 K": [0.058, 0.58, 5.8, 56], "900 K": [0.057, 0.57, 5.7, 54]}, "c": {"300 K": [0.059, 0.59, 6.0, 59], "600 K": [0.059, 0.6, 6.0, 57], "900 K": [0.059, 0.58, 5.8, 55]}}, "undoped_seebeck_coefficient_microvolt_per_K": {"900 K": -65}, "undoped_seebeck_coefficient_with_scattering_by_density_of_states_microvolt_per_K": {"900 K": -312}, "undoped_seebeck_coefficient_by_axis_microvolt_per_K": {"a": {"900 K": -88}, "c": {"900 K": -18}}, "undoped_conductivity_over_relaxation_time_1e18_per_ohm_m_s": {"900 K": 0.0023}, "undoped_conductivity_over_relaxation_time_by_axis_1e18_per_ohm_m_s": {"a": {"900 K": 0.0023}, "c": {"900 K": 0.0022}}, "undoped_carriers_of_each_sign_per_cm3": {"900 K": 1.8e+16}, "fermi_level_below_the_valence_band_top_eV": {"300 K": [-0.08, -0.02, 0.07, 0.27], "600 K": [-0.23, -0.11, 0.03, 0.26], "900 K": [-0.4, -0.22, -0.03, 0.24]}, "conductivity_mass_in_electron_masses": {"300 K": [0.49, 0.49, 0.48, 0.49], "600 K": [0.48, 0.48, 0.48, 0.5], "900 K": [0.49, 0.49, 0.49, 0.52]}, "seebeck_mass_in_electron_masses": {"300 K": [1.2, 1.3, 1.4, 1.4], "600 K": [1.4, 1.4, 1.4, 1.4], "900 K": [1.4, 1.4, 1.5, 1.5]}, "highest_power_factor_over_relaxation_time_1e10_W_per_m_K2_s": {"300 K": 16, "600 K": 44, "900 K": 77}, "doping_at_that_power_factor_per_cm3": {"300 K": 2e+20, "600 K": 4e+20, "900 K": 7e+20}, "seebeck_coefficient_at_that_power_factor_microvolt_per_K": {"300 K": 107, "600 K": 135, "900 K": 142}, "gap_of_these_bands_eV": 1.38}, "structure": {"cell": {"a": 5.548, "c": 11.036}, "sites": [["Zn", "2a", 0, 0, 0], ["Zn", "2c", 0, 0.5, 0.25], ["Sn", "2b", 0, 0, 0.5], ["Ge", "2d", 0, 0.5, 0.75], ["P", "8g", 0.2349, 0.2417, 0.8694]], "relaxed_in": "r²SCAN", "starting_structure": "a calculated one from the Open Quantum Materials Database"}, "ground_state": {"method": "r²SCAN", "program": "dft", "energy_above_hull_meV_per_atom": 7, "magnetic_order": "none"}, "notes_on_the_results": {"notes": ["The bands have a gap of 1.38 eV, against a gap of 1.40 eV without spin–orbit coupling.", "Within 0.3 eV of their top, the valence bands have maxima at Γ (one valley, shared by 2 bands) and at Γ (one valley, 0.08 eV lower).", "The undoped values hang on the gap, and the coefficient above all on the assumption that electrons and holes have the same relaxation time. At 900 K they hold only for a perfect crystal, since a real one's defects can outnumber so few carriers. At 300 and 600 K the gap is too wide for the sums to give them."], "on_the_method": {"known_error": "In our only tests with gaps over 1 eV in r²SCAN, on three oxides and TiCoSb, whose gaps reach 2.2 eV, it fell short of all 14 measured coefficients, typically by a third."}}, "run_times": {"this_property": ["r²SCAN+SOC single point with band energies, 4 runs (8 atoms, 4×4×4 k-mesh): from 15 s (bands at 39 k-points) to 53 s (bands at 264 k-points) on 16 vCPUs (AMD EPYC), summing to 2.2 min.", "BoltzTraP2, band interpolation and Boltzmann transport (8 atoms, 16 bands, 533 irreducible k-points): 30 s on 4 vCPUs (AMD EPYC).", "BoltzTraP2, band interpolation and search for valleys (8 atoms, 16 bands, 533 irreducible k-points): 29 s on 4 vCPUs (AMD EPYC).", "Together these used 39 vCPU-minutes."]}}